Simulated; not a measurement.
{"material": "amorphous Si₂₀S₅₃Te₂₇", "nominal_atomic_percent": {"S": 53.0, "Si": 20.0, "Te": 27.0}, "how_its_cells_were_made": "A learned potential (a NEP) cooled 6 melts of about 100 atoms (starting temperature 1200 K) at 0.7 K/ps, under 0.3 GPa, and another, PET-MAD, annealed them. VASP, in r²SCAN+rVV10 without spin, then relaxed each glass's atoms and volume at 0 K. The melts were cooled under a load, which was chosen to bring six trial glasses near their measured densities. So fast a quench leaves more disorder than a real glass has, and the composition may really crystallise or unmix.", "cell": "Number 5 of 6. One cell's values scatter about the glass's.", "atoms_in_the_cell": {"S": 53, "Si": 20, "Te": 27}, "structure": {"method": "A learned potential's quench, last relaxed in r²SCAN+rVV10 by our DFT code.", "cubic_cell_side_angstrom": 14.539, "positions_angstrom": {"S": [[11.51, 1.7, 5.55], [0.15, 2.12, 3.97], [7.86, 13.23, 9.43], [10.02, 3.17, 11.71], [5.13, 13.65, 3.95], [7.15, 10.51, 11.46], [8.35, 9.21, 0.31], [12.58, 4.58, 3.69], [6.48, 6.56, 6.53], [8.71, 2.87, 0.57], [3.98, 10.49, 4.4], [8.11, 3.61, 7.63], [12.88, 7.03, 8.87], [8.52, 0.42, 4.02], [13.62, 1.7, 9.56], [7.71, 8.62, 10.96], [3.77, 12.47, 7.04], [13.34, 7.64, 5.53], [11.51, 12.97, 7.66], [0.37, 4.54, 6.38], [9.93, 5.84, 6.1], [11.73, 4.25, 0.19], [11.07, 12.93, 4.26], [6.75, 1.64, 10.63], [10.58, 0.24, 10.49], [3.8, 4.36, 5.7], [11.49, 3.52, 8.44], [8.9, 5.97, 13.23], [8.02, 12.05, 6.0], [9.85, 6.02, 9.69], [6.0, 6.93, 0.39], [13.27, 13.06, 10.89], [0.65, 10.27, 3.23], [12.85, 4.76, 11.51], [8.25, 11.6, 2.68], [13.99, 13.38, 1.9], [2.79, 12.08, 1.56], [4.61, 6.65, 3.53], [12.74, 1.4, 13.05], [11.54, 1.39, 2.32], [1.6, 13.36, 4.58], [3.23, 8.58, 1.54], [1.41, 5.37, 3.1], [7.16, 4.27, 4.3], [10.65, 9.29, 7.04], [2.08, 1.43, 7.65], [2.25, 7.51, 5.8], [10.7, 10.97, 10.07], [13.61, 10.29, 7.96], [11.76, 10.67, 1.09], [9.28, 6.16, 1.89], [7.49, 14.39, 0.58], [0.41, 7.15, 8.59]], "Si": [[1.04, 12.33, 2.78], [11.42, 12.96, 9.81], [2.71, 10.26, 2.68], [8.14, 7.14, 0.33], [9.63, 4.77, 0.32], [12.57, 2.44, 3.85], [12.62, 8.52, 7.32], [5.52, 5.43, 5.0], [2.89, 5.92, 4.54], [9.87, 4.77, 7.94], [12.66, 0.55, 11.04], [7.95, 5.08, 6.1], [10.66, 0.46, 4.04], [3.56, 12.55, 4.89], [11.84, 3.35, 12.79], [8.93, 12.85, 4.24], [11.11, 4.42, 10.34], [0.43, 6.67, 6.51], [11.56, 10.9, 8.11], [0.05, 4.22, 4.29]], "Te": [[2.61, 5.78, 11.4], [6.18, 11.38, 9.39], [13.38, 9.52, 12.18], [1.34, 13.53, 12.72], [4.96, 0.87, 12.17], [1.22, 2.84, 13.74], [7.68, 14.14, 7.24], [9.28, 12.8, 0.82], [5.97, 13.26, 13.56], [1.52, 2.01, 9.98], [6.47, 4.03, 11.02], [5.59, 7.41, 11.37], [4.3, 8.61, 9.26], [13.73, 11.83, 14.52], [11.08, 9.43, 13.66], [2.63, 0.62, 0.08], [6.41, 3.46, 0.01], [0.53, 7.68, 13.39], [5.83, 9.3, 1.02], [2.74, 9.34, 13.45], [3.16, 4.8, 13.93], [4.43, 2.65, 1.98], [3.65, 12.73, 11.17], [3.99, 4.01, 9.74], [2.32, 10.07, 10.68], [4.2, 0.25, 7.6], [4.59, 1.41, 4.51]]}}, "density": {"method": "The volume that VASP's r²SCAN+rVV10 gave after the learned potential's quench.", "known_error": "It was about 4% under the measured density in 32 chalcogenide glasses and films.", "g_per_cm3": 3.08}, "thermal_conductivity": {"method": "Calculated by the harmonic theory of Allen and Feldman, in r²SCAN+rVV10 without spin, by our plane-wave PAW DFT code. That relaxed the cell's atoms again at its volume, to 0.003 eV/Å, and found its force constants by perturbation theory, at 300 eV and Γ. They were interpolated to 4×4×4 wavevectors, with the long-ranged forces of the Born charges. A mode's diffusivity sums its couplings to the others by the heat flux, and we gave that sum's delta function a Gaussian's standard deviation of 0.57 meV, which is four spacings of the lower half of the modes. The modes have Bose–Einstein statistics, and the structure is frozen at every temperature. Anharmonicity, the long free paths of sound waves, any electrons' heat and a film's interfaces are left out.", "known_error": "It usually reads low, and it failed its check on changes. For about 35 chalcogenide glasses and films at room temperature, it gave a median of about 0.75 of the measured value, and 0.6 to 1.15 for eight in ten. Most bulk selenides read about 0.7, as did Ge₂Sb₂Te₅, the best-measured film, while one laboratory's films and two Te-rich glasses mostly read high. It followed the changes among bulk Ge–Ga–Se glasses, but among like tellurides it did worse than assuming none. Other temperatures are unchecked, and many such glasses soften or crystallise below 600 K.", "at_300_k_w_per_m_k": 0.173, "along_x_y_and_z_at_300_k_w_per_m_k": [0.199, 0.188, 0.131], "by_temperature_w_per_m_k": {"100 K": 0.142, "150 K": 0.156, "200 K": 0.164, "250 K": 0.169, "300 K": 0.173, "400 K": 0.177, "500 K": 0.179, "600 K": 0.18}}, "dielectric_response": {"method": "Perturbation theory in r²SCAN+rVV10 by our DFT code, on one shifted k-point, with the ions' part from the harmonic modes at Γ. One soft mode can dominate that part in a cell.", "known_error": "These weren't checked against measurements, and defect levels in a quenched cell's gap can inflate them. In 99 chalcogenide cells the electronic constant was a median 6% above that of a method in VASP, and the static one 9%. In this cell, the program warned that the k-points may be too few for this response.", "electronic_dielectric_constant": 6.38, "static_dielectric_constant": 11.1, "mean_born_charges_e": {"S": -1.26, "Si": 2.49, "Te": 0.62}}, "run_times": ["r²SCAN+rVV10 relaxation, perturbation theory with a field and Allen–Feldman sums in our DFT code (100 atoms): 595 s on 16 vCPUs (AMD EPYC)."]}